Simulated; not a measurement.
{"title": "The residual resistivity of HfN (rock salt) with Mo on sites of Hf, 2.9 for each 100 of all its sites, which is 6% of its Hf sites", "composition, at.%": {"Hf": 47.1, "N": 50.0, "Mo": 2.9}, "the perfect crystal": "HfN (rock salt), Fm-3m (225)", "series": ["The residual resistivity of HfN (rock salt) with Mo on sites of Hf", "The residual resistivity of HfN (rock salt) with defects, about 3 for each 100 of all the crystal's sites", "The residual resistivity of nitrides with Mo on sites of the other element, about 3 for each 100 of all the crystal's sites"], "method": "The Kubo–Greenwood formula, summed by our own script on the levels and velocities of plane-wave PAW DFT in VASP 6.6.1, in r²SCAN, PBEsol and LDA, all on structures that PBEsol relaxed at 520 eV on 2×2×2 k-points. Each method has one self-consistent run on each cell, on 8 other inequivalent k-points, at 400 eV, with a Gaussian smearing of 0.1 eV and the PBE PAW datasets N, Mo and Hf_pv. The runs have no spin, and no moments were tried. A periodic cell conducts perfectly by itself, so each one's conductivity, as a mean over directions, was summed with an added scattering rate η of 0.1 to 0.5 eV (a Lorentzian's half width), and fitted to 1/(ρ + aη) + cη. The result is the cells' mean ρ, and the extrapolation is our own. The atoms are at rest, so it leaves out phonons, as well as grain boundaries, surfaces, spin–orbit coupling and localisation beyond the cell.", "structures found by": "Three supercells of different shapes each had 104 Hf and 104 N sites. In each, 6 random Hf atoms were replaced by Mo. Each cell was shaken and relaxed on the learned potential PET-MAD, and PBEsol then relaxed its atoms and its cell. The disorder is frozen in, and wasn't annealed. We didn't calculate whether the crystal would hold so much, or would hold it in this form, so a real film may instead have other defects, clusters or a second phase.", "our tests": "We compared about 680 of our results with about 3 defects for each 100 sites, in PBEsol, with the dilute limit by another method and program, which they needn't match exactly. In hosts with ample carriers, about 530 defects with no spin gave a median of 0.99 times that limit, with four fifths between 0.78 and 1.22 times, and all between 0.3 and 2.5. Another 70 weak scatterers, whose limit is under 5 µΩ·cm, gave 0.8 to 2.3 times, and 34 that were run with spin 0.2 to 1.9. In semimetals and other hosts with few carriers, 46 gave 0.1 to 3.3 times. That leaves out the cases that we call unresolved and ten whose guests lay in another place, and no larger amount was compared. The functionals share these errors, so their spread is no bound on them.", "lab check": "This method narrowly passed its lab check on crystals. r²SCAN (or PBEsol, for three with moments) was off by a factor of 1.32 on average, where our limit for passing is 1.35, against the measured residual resistivities of 21 crystals with 2 to 26% of vacancies or solutes. It gave 0.6 to 1.3 times the measured value, but 3.5 times for one nitride whose perfect crystal is unstable. It put in the right order all ten pairs that differ only in amount, and whose measured values differ by over 20%. None had interstitials or exchanged atoms, and none was of NiAl, TiN, Ru, Mo, Rh or Ir.", "results": {"r²SCAN": {"the residual resistivity, in µΩ·cm": 27.4, "the same from each cell alone, µΩ·cm": [33.6, 23.3, 25.2], "the same from η of 0.2 to 0.6 eV, µΩ·cm": 31.5, "the same for the perfect crystal, which should give zero, µΩ·cm": 0.1, "states at the Fermi level, per eV and atom": 0.28, "the perfect crystal's states there": 0.28}, "PBEsol": {"the residual resistivity, in µΩ·cm": 26.1, "the same from each cell alone, µΩ·cm": [31.7, 23.5, 23.2], "the same from η of 0.2 to 0.6 eV, µΩ·cm": 29.9, "the same for the perfect crystal, which should give zero, µΩ·cm": 0.1, "states at the Fermi level, per eV and atom": 0.29, "the perfect crystal's states there": 0.29}, "LDA": {"the residual resistivity, in µΩ·cm": 26.0, "the same from each cell alone, µΩ·cm": [31.1, 23.7, 23.2], "the same from η of 0.2 to 0.6 eV, µΩ·cm": 29.7, "the same for the perfect crystal, which should give zero, µΩ·cm": 0.1, "states at the Fermi level, per eV and atom": 0.29, "the perfect crystal's states there": 0.29}}, "the methods' range, as % of their mean": 5, "the resistivity over the number of defects for each 100 of all the sites, µΩ·cm": {"r²SCAN": 9.5, "PBEsol": 9.0, "LDA": 9.0}, "each element's rough share of the states at the Fermi level within the atoms' spheres, in r²SCAN, %": {"Hf": 73, "N": 17, "Mo": 10}, "the relaxed cells, in PBEsol": {"density, g/cm³": 13.9, "the perfect crystal's density, g/cm³": 14.1, "swelling over the perfect crystal with as many sites, % by volume (unsure by 0.5 points or more)": -0.6, "the largest principal strain of any cell against the perfect crystal, at equal volumes, % (unsure by up to 2 points)": 0.2, "rms move of the atoms from their sites, Å": 0.04, "shortest and typical distance from an atom of the first element to the nearest of the second, Å": {"Mo–Mo": [3.26, 4.82], "Mo–Hf": [2.97, 3.03], "Mo–N": [2.23, 2.24], "Hf–Hf": [3.06, 3.13], "Hf–N": [2.16, 2.22], "N–N": [3.05, 3.12]}}, "the first cell": {"vectors, Å": [[6.732, -8.966, 6.726], [-11.192, -6.705, -0.004], [4.484, -6.724, -11.205]], "atoms, Å": [["N", -2.21, -17.91, -4.45], ["N", -2.25, -8.95, -8.96], ["N", 6.74, -15.68, -2.28], ["N", 8.99, -13.44, -2.26], ["N", 0.01, -17.97, -2.27], ["N", 2.25, -11.18, -6.71], ["N", 4.49, -8.96, -6.72], ["N", -4.46, -13.45, -6.68], ["N", 0.0, -15.7, -4.52], ["N", 2.25, -13.43, -4.47], ["N", 4.5, -11.2, -4.48], ["N", -4.46, -15.68, -4.5], ["N", 2.33, -15.68, -2.24], ["N", 4.49, -13.44, -2.23], ["N", 6.74, -11.21, -2.26], ["N", -2.22, -15.67, -2.26], ["N", -4.47, -8.96, -6.73], ["N", 4.47, -15.68, 0.0], ["N", 6.73, -13.41, 0.0], ["N", -2.21, -17.93, 0.0], ["N", -2.23, -11.19, -6.72], ["N", 0.0, -8.99, -6.71], ["N", 2.31, -6.72, -6.71], ["N", -6.72, -11.19, -6.73], ["N", -2.22, -13.45, -4.49], ["N", 0.01, -11.19, -4.47], ["N", 2.25, -8.95, -4.54], ["N", 4.47, -6.73, -4.49], ["N", -4.47, -11.19, -4.5], ["N", 0.01, -13.4, -2.24], ["N", 2.26, -11.27, -2.24], ["N", 4.5, -8.96, -2.24], ["N", -4.47, -13.44, -2.25], ["N", 0.0, -15.67, 0.04], ["N", 2.26, -13.43, -0.01], ["N", 4.49, -11.21, -0.01], ["N", -4.46, -15.66, 0.01], ["N", -4.46, -6.71, -4.5], ["N", 4.51, -13.45, 2.23], ["N", 6.73, -11.2, 2.24], ["N", -2.22, -15.67, 2.23], ["N", -2.21, -8.95, -4.49], ["N", 0.01, -6.73, -4.45], ["N", 2.25, -4.51, -4.49], ["N", -6.72, -8.95, -4.5], ["N", -2.2, -11.2, -2.24], ["N", -0.04, -8.94, -2.25], ["N", 2.26, -6.71, -2.26], ["N", -6.71, -11.21, -2.25], ["N", -2.21, -13.44, 0.02], ["N", 0.02, -11.21, -0.01], ["N", 2.26, -8.95, 0.02], ["N", 4.49, -6.72, 0.03], ["N", -4.47, -11.2, 0.03], ["N", 0.0, -13.44, 2.23], ["N", 2.26, -11.2, 2.23], ["N", 4.5, -8.94, 2.24], ["N", -4.47, -13.43, 2.21], ["N", -6.74, -6.71, -2.22], ["N", 2.26, -13.44, 4.49], ["N", 4.5, -11.2, 4.48], ["N", -4.47, -15.73, 4.5], ["N", -4.47, -8.95, -2.23], ["N", -2.22, -6.72, -2.26], ["N", 0.0, -4.5, -2.26], ["N", -8.94, -8.92, -2.24], ["N", -2.22, -8.95, 0.0], ["N", 0.01, -6.73, 0.0], ["N", 2.25, -4.49, 0.02], ["N", -6.72, -8.94, 0.02], ["N", -2.25, -11.2, 2.25], ["N", 0.01, -8.96, 2.23], ["N", 2.26, -6.72, 2.24], ["N", -6.71, -11.18, 2.21], ["N", -2.15, -13.43, 4.5], ["N", -0.01, -11.19, 4.49], ["N", 2.26, -8.94, 4.48], ["N", 4.51, -6.71, 4.48], ["N", 0.0, -17.92, -6.71], ["N", -6.74, -4.47, 0.0], ["N", 6.74, -17.92, -4.47], ["N", 8.99, -15.67, -4.47], ["N", 0.02, -20.15, -4.45], ["N", -4.48, -6.72, 0.0], ["N", -2.23, -4.48, 0.0], ["N", 0.0, -2.21, 0.01], ["N", -8.96, -6.71, -0.02], ["N", -4.49, -8.97, 2.24], ["N", -2.23, -6.72, 2.24], ["N", 0.02, -4.46, 2.24], ["N", -4.46, -15.69, -8.96], ["N", 2.24, -15.7, -6.71], ["N", 4.5, -13.44, -6.73], ["N", 6.66, -11.2, -6.72], ["N", -2.22, -15.6, -6.72], ["N", 2.24, -17.93, -4.48], ["N", 4.49, -15.68, -4.47], ["N", 6.75, -13.43, -4.47], ["N", -2.22, -13.45, -8.97], ["N", -0.01, -11.18, -8.97], ["N", 2.25, -8.95, -8.96], ["N", 4.42, -6.73, -8.98], ["N", -4.47, -11.12, -8.98], ["N", -0.01, -13.45, -6.7], ["Mo", -2.28, -17.83, -6.72], ["Mo", -4.51, -13.38, -8.95], ["Mo", 0.06, -15.7, -2.25], ["Mo", 0.04, -6.72, -6.72], ["Mo", 2.21, -9.0, -2.28], ["Mo", -4.38, -13.49, 4.49], ["Hf", 6.73, -13.42, -6.72], ["Hf", 2.23, -20.17, -4.48], ["Hf", 4.5, -17.92, -4.46], ["Hf", 6.74, -15.67, -4.54], ["Hf", 9.01, -13.42, -4.53], ["Hf", 0.04, -13.43, -8.96], ["Hf", 2.22, -11.2, -8.96], ["Hf", 4.51, -8.94, -8.96], ["Hf", -0.02, -15.66, -6.75], ["Hf", 2.26, -13.45, -6.72], ["Hf", 4.46, -11.2, -6.72], ["Hf", 0.0, -17.93, -4.51], ["Hf", 2.22, -15.69, -4.47], ["Hf", 4.49, -13.44, -4.47], ["Hf", 6.76, -11.2, -4.5], ["Hf", 0.06, -20.21, -2.21], ["Hf", 2.23, -17.85, -2.24], ["Hf", 4.56, -15.68, -2.22], ["Hf", 6.74, -13.46, -2.23], ["Hf", -2.24, -11.21, -8.96], ["Hf", 0.01, -8.93, -8.95], ["Hf", 2.18, -6.71, -8.94], ["Hf", -4.42, -15.69, -6.75], ["Hf", -2.26, -13.4, -6.75], ["Hf", 0.02, -11.23, -6.73], ["Hf", 2.22, -8.93, -6.76], ["Hf", 4.54, -6.73, -6.75], ["Hf", -2.21, -15.7, -4.5], ["Hf", 0.01, -13.47, -4.45], ["Hf", 2.24, -11.17, -4.46], ["Hf", 4.47, -8.96, -4.47], ["Hf", -2.21, -17.9, -2.21], ["Hf", 2.24, -13.51, -2.24], ["Hf", 4.48, -11.18, -2.23], ["Hf", 0.04, -17.9, -0.03], ["Hf", 2.2, -15.68, -0.02], ["Hf", 4.51, -13.45, 0.0], ["Hf", 6.73, -11.16, -0.02], ["Hf", -4.48, -11.2, -6.75], ["Hf", -2.23, -8.95, -6.74], ["Hf", 2.22, -4.5, -6.73], ["Hf", -4.45, -13.44, -4.43], ["Hf", -2.22, -11.19, -4.48], ["Hf", 0.03, -8.93, -4.48], ["Hf", 2.22, -6.74, -4.49], ["Hf", -4.45, -15.68, -2.24], ["Hf", -2.21, -13.45, -2.24], ["Hf", 0.06, -11.13, -2.23], ["Hf", 4.47, -6.74, -2.23], ["Hf", -2.21, -15.68, 0.0], ["Hf", 0.02, -13.45, -0.02], ["Hf", 2.25, -11.17, -0.02], ["Hf", 4.49, -8.97, -0.01], ["Hf", -2.23, -17.92, 2.23], ["Hf", 0.02, -15.68, 2.29], ["Hf", 2.26, -13.45, 2.24], ["Hf", 4.5, -11.2, 2.23], ["Hf", -6.71, -11.2, -4.48], ["Hf", -4.47, -8.94, -4.49], ["Hf", -2.2, -6.72, -4.51], ["Hf", 0.02, -4.51, -4.5], ["Hf", -4.47, -11.18, -2.25], ["Hf", -2.26, -8.96, -2.25], ["Hf", 0.04, -6.73, -2.2], ["Hf", 2.24, -4.46, -2.24], ["Hf", -4.46, -13.44, -0.06], ["Hf", -2.22, -11.2, 0.0], ["Hf", 0.04, -8.97, -0.02], ["Hf", 2.25, -6.73, -0.02], ["Hf", -4.47, -15.64, 2.28], ["Hf", -2.25, -13.42, 2.27], ["Hf", 0.02, -11.2, 2.23], ["Hf", 2.26, -8.94, 2.29], ["Hf", 4.51, -6.7, 2.29], ["Hf", -2.26, -15.64, 4.45], ["Hf", 0.05, -13.43, 4.48], ["Hf", 2.24, -11.2, 4.48], ["Hf", 4.51, -8.97, 4.48], ["Hf", -6.7, -8.96, -2.24], ["Hf", -4.47, -6.72, -2.25], ["Hf", -2.25, -4.47, -2.25], ["Hf", 0.01, -2.28, -2.23], ["Hf", -6.72, -11.19, -0.04], ["Hf", -4.48, -8.95, 0.02], ["Hf", -2.23, -6.71, -0.01], ["Hf", 0.02, -4.48, -0.01], ["Hf", -4.5, -11.23, 2.3], ["Hf", -2.25, -8.97, 2.26], ["Hf", 0.0, -6.72, 2.22], ["Hf", 2.28, -4.52, 2.27], ["Hf", -2.23, -11.22, 4.48], ["Hf", 0.02, -8.96, 4.48], ["Hf", -8.96, -8.94, 0.02], ["Hf", -6.74, -6.7, 0.01], ["Hf", -4.48, -4.48, 0.0], ["Hf", -2.24, -2.24, 0.01], ["Hf", -4.44, -15.64, 6.71], ["Hf", -6.72, -8.96, 2.27]]}, "run_times": ["relaxations with the learned potential PET-MAD, and not DFT, 4 runs (208 atoms): 17 to 57 s each on 4 vCPUs (AMD EPYC, Intel Xeon).", "PBEsol relaxation, in VASP, 4 runs (208 atoms): 1,002 to 3,638 s each on 32 vCPUs (AMD EPYC, Intel Xeon).", "r²SCAN single point with optical matrix elements, in VASP, 6 runs (208 atoms): 1,180 to 3,318 s each on 32 vCPUs (AMD EPYC, Intel Xeon).", "PBEsol single point with optical matrix elements, in VASP, 6 runs (208 atoms): 1,221 to 2,362 s each on 32 vCPUs (AMD EPYC, Intel Xeon).", "LDA single point with optical matrix elements, in VASP, 6 runs (208 atoms): 1,172 to 2,597 s each on 32 vCPUs (AMD EPYC, Intel Xeon)."]}